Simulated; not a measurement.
{"formula": "Ni2CoGe", "space_group": "I4/mmm", "property": "plasma frequency and Fermi velocity", "method": {"name": "r²SCAN", "program": "The DFT code and BoltzTraP2 26.3.1", "known_error": "In our tests on 28 metals, its plasma frequencies missed the measured ones by 13% in the median and were mostly too high, most of all in the magnets Fe and FeSn, at 1.7 and 2.6 times the measured."}, "notes": ["BoltzTraP2 interpolated the bands from 525 irreducible k-points. The sums over the Fermi surface are at 300 K, without spin–orbit coupling. The plasma frequency is Drude's, unscreened. All electrons are taken to have one mean free path λ, which isn't calculated. Correlations that make electrons heavier are left out.", "These are the figures of the magnetic order that is given, and can change much with that order.", "The remaining notes are on the crystal's structure and ground state.", "r²SCAN puts the magnetic metals Cr, Fe and Co too low in energy beside many of their compounds, so one that has been made can seem unstable, most of all where that element is among its competing phases.", "r²SCAN can give a metal moments that are too large, or that the real one lacks, and can choose the wrong order."], "caution": "The crystal's structure or ground state is in some doubt; see the notes after the results.", "values": {"plasma_frequency_eV": 3.52, "rms_fermi_velocity_1e5_m_per_s": 2.7, "resistivity_times_mean_free_path_1e-16_ohm_m2": 14.2, "lowest_plasma_frequency_eV": 3.38, "highest_plasma_frequency_eV": 3.59, "resistivity_times_mean_free_path_along_best_axis_1e-16_ohm_m2": 13.5, "resistivity_times_mean_free_path_along_worst_axis_1e-16_ohm_m2": 16.0, "spin_polarisation_of_current_percent": 46}, "structure": {"cell": {"a": 3.525, "c": 14.462}, "sites": [["Ni", "4c", 0, 0.5, 0], ["Ni", "4e", 0, 0, 0.1243], ["Co", "4d", 0, 0.5, 0.25], ["Ge", "4e", 0, 0, 0.3788]], "relaxed_in": "r²SCAN", "starting_structure": "a calculated one from the Alexandria database"}, "ground_state": {"method": "r²SCAN", "program": "dft", "energy_above_hull_meV_per_atom": 75, "magnetic_order": "ferromagnetic", "kind_of_order_is_decided_in_this_method": false}, "notes_on_the_results": {"notes": ["The plasma frequency is 3.59 eV in the ab plane and 3.38 along c, with a root mean square of 3.52.", "The resistivity times λ is 13.5 × 10⁻¹⁶ Ω m² in the ab plane and 16.0 along c, with a harmonic mean of 14.2.", "The mean plasma frequency is 3.01 eV for the majority spin and 1.83 eV for the minority spin, which add in squares. In these sums the two spins have 0.11 and 0.62 states per eV and atom, with root-mean-square velocities of 5.92 and 1.52 × 10⁵ m/s. With one relaxation time, the current's spin polarisation is 46%, in favour of the majority spin.", "The remaining notes are on the crystal's structure and ground state.", "Another structure of this formula, one from Alexandria in space group P4/mmm, lies 6 meV per atom below the crystal.", "The magnetic order is undecided, since the lowest states are too close to rank with confidence."]}, "run_times": {"this_property": ["r²SCAN single point with band energies, 5 runs (8 atoms, 1,024 k-points, spin-polarised): from 17 s (bands at 87 k-points) to 39 s (bands at 525 k-points) on 16 vCPUs (Intel Xeon), summing to 2.3 min.", "BoltzTraP2, band interpolation and Boltzmann transport, 3 runs (8 atoms, 12 bands): from 8 s (87 irreducible k-points) to 12 s (525 irreducible k-points) on 4 vCPUs (AMD EPYC), summing to 29 s.", "Together these used 39 vCPU-minutes."]}}